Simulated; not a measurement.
{"formula": "Ni2HfSn", "space_group": "Fm-3m", "property": "sound speeds, the Debye temperature, and rough estimates of the thermal conductivity", "method": {"name": "Christoffel's equation for sound, starting from the crystal as relaxed in r²SCAN+rVV10", "program": "dft", "run_in": "r²SCAN+rVV10", "by_quantity": ["Debye temperature, longitudinal speed of sound, transverse speed of sound: r²SCAN+rVV10, from the elastic constants"], "in_general": "The elastic constants, from strained cells in the ground state's own method, give the speeds and the Debye temperature. Cahill's model gives the conductivity of a glass, and Slack's formula a rough one for the crystal, with no scattering calculated and the anharmonicity guessed from Poisson's ratio. In our test on 51 measured crystals, with r²SCAN's elastic constants, Slack's was typically off by a factor of 2.6, either way. The ground state's own program gives the stresses. Our own scripts fit the elastic constants to them, and apply the published formulas."}, "values": {"longitudinal_sound_speed_of_a_polycrystal_in_km/s": 4.69, "shear_sound_speed_of_a_polycrystal_in_km/s": 2.26, "Debye_mean_of_the_sound_speeds_in_km/s": 2.5, "highest_sound_speed_in_any_direction_in_km/s": 5.04, "lowest_sound_speed_in_any_direction_in_km/s": 1.67, "acoustic_impedance_of_a_polycrystal_in_MRayl": 54.1, "Debye_temperature_from_the_elastic_constants_in_K": 302, "least_lattice_thermal_conductivity_at_300_K_by_Cahill's_model_in_W/(m_K)": 0.77, "lattice_thermal_conductivity_at_300_K_by_Slack's_formula_in_W/(m_K)": null}, "structure": {"cell": {"a": 6.205}, "sites": [["Ni", "8c", 0.25, 0.25, 0.25], ["Hf", "4a", 0, 0, 0], ["Sn", "4b", 0.5, 0.5, 0.5]], "relaxed_in": "r²SCAN+rVV10", "starting_structure": "a measured one from the Crystallography Open Database"}, "notes_on_the_results": {"notes": ["Sound, from the elastic constants by the DFT code's r²SCAN+rVV10: in a polycrystal 4.69 km/s lengthwise and 2.26 in shear, from a bulk modulus of 175 GPa, a shear modulus of 58.8 GPa and a density of 11.53 g/cm³. Its acoustic impedance is 54.1 MRayl.", "The three waves' speeds in km/s are 4.35, 2.77 and 2.77 along a. Over all directions they range from 1.67 to 5.04.", "Debye temperature: 302 K, from a mean speed of 2.50 km/s, which is over the single crystal's directions and weights the slowest waves most.", "Cahill's model gives 0.77 W/(m K) at 300 K for the conductivity that its lattice would have as a glass, which is roughly the least that it could have.", "In r²SCAN+rVV10 it is a metal, whose electrons carry and scatter heat, so Slack's estimate is left out."]}, "run_times": {"this_calculation": ["r²SCAN+rVV10 relaxation in a fixed cell for the elastic constants, 2 runs (4 atoms, 17×17×17 k-mesh, 3 steps): 27 to 84 s each on 16 vCPUs."]}}